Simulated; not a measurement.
{"material": "Ta₂Co on InAlP₂(001)", "family": "metallic compounds on III–V and II–VI semiconductors", "design": {"semiconductor": "InAlP2", "face": "(001)", "contact": "Ta2Co"}, "name": "Ta₂Co on InAlP₂(001)", "semiconductor": "InAlP2", "semiconductor_face": "(001)", "contact": "Ta2Co", "contact_structure": "relaxed from COD 1524529", "contact_space_group": "I4/mcm", "spin": "none, so any magnetic order is left out", "terminating_element": null, "segregated_element": null, "method": "Periodic cells of alternating semiconductor and contact, each with two interfaces and its own orientation of the contact, which takes the strain. The learned potential PET-MAD chose each cell's endings and arrangement. Our DFT code then relaxed all but the semiconductor's middle in r²SCAN (PAW, 480 eV). A barrier joins r²SCAN's Fermi level to the bulk's HSE06 band edges through the electrostatic potential in that middle, with spin–orbit coupling in the valence edge. It and the interface energy are means of the cell's two interfaces. The interface energy is against the bulk semiconductor and the strained contact, whose strain energy is the learned potential's, at the chemical potentials given, which are in the middle of any range that is left free, and against the pure element for any added atoms. That with no reservoir has each cell at the potentials that favour it least, of those that the two crystals allow with the difference between the two mixed elements held as given. A relaxation has settled once its forces are under 0.12 eV/Å and the next step promises under 0.03 eV, or once they are under 0.35 eV/Å and two steps have gained under 0.03 eV.", "check_against_measurements": {"summary": "This method failed its comparison with measurements on such contacts. Against 47 published barriers of cleanly laid contacts on III–V crystals, nearly all pure metals and two on an antimony-covered face, it was 0.30 eV off (root mean square), and 0.19 eV too low on average. The difference between two contacts on one crystal was 0.22 eV off, which is worse than the 0.17 eV of predicting none, though the difference between two semiconductors under one metal did beat that. These compounds, the ordered alloys and interface energies are unchecked. So these values are this method's, and aren't known to be a real contact's.", "properties": {}}, "notes": ["every interface is clean and at 0 K; the search lets the outer 3 to 4 Å of each crystal mix, which for a reactive metal can take up most or all of the contact, as that may be only 11 Å thick", "the search is short and can miss the lowest arrangement, and the barriers have no image lowering or band bending", "the k-mesh is shifted to leave out the zone's centre, so states at a band's very edge aren't sampled; a negative barrier means that the Fermi level lies in the band, and its size is rough", "VASP supplied the band edges' small steps from the k-mesh to the true extrema, and the spin–orbit shift", "the two mixed elements' chemical potentials differ as the energies of formation of InP and AlP do, or as nearly as the contact allows", "InAlP₂ is an ordered crystal, which stands for the alloy with equal parts"], "caution": "Some of these results are doubtful; see the notes after them.", "electron_barrier_eV": 1.11, "hole_barrier_eV": 1.13, "hse06_band_gap_eV": 2.23, "interface_energy_J_per_m2": 0.26, "interface_energy_with_no_reservoir_J_per_m2": 0.55, "values_are": "means over the cells", "cells_without_a_result": 0, "barrier_standard_error_eV": 0.12, "barrier_standard_error_is": "from the difference between a cell's two interfaces", "chemical_potentials_against_the_elements_eV": {"In": -0.36, "Al": -1.1, "P": -0.36, "Ta": -0.14, "Co": -0.28}, "cells": [{"contact_face": "(101)", "contact_strains_percent": [2.2, -1.0], "area_angstrom2": 96.6, "formula": "Al24Co27In24P55Ta58", "electron_barrier_eV": 1.31, "hole_barrier_eV": 0.92, "interface_energy_J_per_m2": 0.27, "depth_of_the_deepest_atom_whose_bonding_differs_from_the_bulks_angstrom": 4.0, "k_mesh": [4, 2, 1], "largest_force_eV_per_angstrom": 0.066, "relaxation_settled": true, "thickest_mixed_layer_angstrom": 2.3, "contact_atoms": 85, "contact_atoms_over_3.6_angstrom_from_the_semiconductors": 48, "structure_from_the_learned_potential": {"lattice_angstrom": [[8.024, 0.0, 0.0], [0.0, 12.035, 0.0], [2.961, -2.2, 37.301]], "species": ["Ta", "Ta", "Ta", "Ta", "Co", "Co", "Co", "Co", "Ta", "Ta", "Ta", "Ta", "Ta", "Ta", "Ta", "Ta", "Co", "P", "Co", "Co", "Ta", "Ta", "Ta", "Ta", "P", "P", "P", "Co", "P", "P", "P", "In", "In", "In", "In", "In", "In", "P", "P", "P", "P", "P", "P", "Al", "Al", "Al", "Al", "Al", "Al", "P", "P", "P", "P", "P", "P", "In", "In", "In", "In", "In", "In", "P", "P", "P", "P", "P", "P", "Al", "Al", "Al", "Al", "Al", "Al", "P", "P", "P", "P", "P", "P", "In", "In", "In", "In", "In", "In", "P", "P", "P", "P", "P", "P", "Al", "Al", "Al", "Al", "Al", "Al", "P", "P", "P", "P", "P", "P", "In", "In", "In", "In", "In", "In", "P", "P", "P", "P", "P", "Al", "Al", "Al", "Al", "Al", "P", "Al", "Ta", "P", "P", "Ta", "P", "P", "P", "Ta", "Ta", "Ta", "Ta", "Co", "P", "Co", "Co", "Ta", "Ta", "Ta", "Ta", "Ta", "Ta", "Ta", "Ta", "Co", "Co", "Co", "Co", "Ta", "Ta", "Ta", "Ta", "Ta", "Ta", "Ta", "Ta", "Co", "Co", "Co", "Co", "Ta", "Ta", "Ta", "Ta", "Ta", "Ta", "Ta", "Ta", "Co", "Co", "Co", "Co", "Ta", "Ta", "Ta", "Ta", "Ta", "Ta", "Ta", "Ta", "Co", "Co", "Co", "Co", "Ta", "Ta", "Ta", "Ta"], "cartesian_positions_angstrom": [[0.826, 5.465, -15.168], [4.802, 2.469, -15.138], [0.834, 11.482, -15.12], [4.828, 8.471, -15.094], [6.445, 10.542, -14.841], [2.397, 7.512, -14.75], [2.378, 1.471, -14.753], [6.418, 4.49, -14.689], [3.932, 11.444, -14.646], [7.954, 8.462, -14.604], [3.95, 5.438, -14.579], [7.983, 2.429, -14.566], [6.304, 0.563, -13.333], [2.358, 3.41, -13.19], [2.386, 9.526, -13.181], [6.391, 6.56, -13.155], [0.049, 10.55, -12.878], [7.963, 4.464, -12.852], [4.057, 1.545, -12.857], [3.999, 7.412, -12.8], [5.689, 9.612, -12.608], [1.513, 6.538, -12.576], [5.483, 3.583, -12.508], [1.711, 0.401, -12.475], [4.076, 11.458, -12.129], [3.693, 5.262, -12.09], [7.951, 8.429, -12.102], [7.973, 2.276, -12.03], [7.507, 0.058, -11.266], [2.864, 8.178, -11.013], [5.12, 7.836, -10.941], [2.004, 1.947, -10.018], [2.059, 10.659, -9.984], [5.911, 5.47, -9.941], [6.083, 2.316, -9.927], [6.048, 10.23, -9.716], [1.943, 5.973, -9.715], [4.019, 2.009, -8.376], [0.125, 10.014, -8.32], [7.884, 5.978, -8.29], [0.042, 2.046, -8.294], [3.978, 10.138, -8.252], [3.998, 5.935, -8.231], [4.008, 8.041, -7.047], [0.032, 0.011, -7.021], [8.02, 8.02, -7.019], [3.985, 3.958, -6.965], [4.041, 0.059, -6.967], [-0.009, 3.999, -6.962], [6.056, 0.011, -5.697], [6.002, 4.0, -5.681], [6.01, 8.034, -5.721], [2.021, 0.015, -5.69], [1.991, 4.001, -5.67], [2.009, 8.013, -5.718], [6.018, 10.03, -4.14], [6.018, 2.006, -4.14], [6.018, 6.018, -4.14], [2.006, 10.03, -4.14], [2.006, 2.006, -4.14], [2.006, 6.018, -4.14], [0.0, 10.03, -2.588], [0.0, 2.006, -2.588], [0.0, 6.018, -2.588], [4.012, 10.03, -2.588], [4.012, 2.006, -2.588], [4.012, 6.018, -2.588], [0.0, 0.0, -1.294], [0.0, 4.012, -1.294], [0.0, 8.024, -1.294], [4.012, 12.035, -1.294], [4.012, 4.012, -1.294], [4.012, 8.024, -1.294], [6.018, 0.0, 0.0], [6.018, 4.012, 0.0], [6.018, 8.024, 0.0], [2.006, 0.0, 0.0], [2.006, 4.012, 0.0], [2.006, 8.024, 0.0], [6.018, 10.03, 1.552], [6.018, 2.006, 1.552], [6.018, 6.018, 1.552], [2.006, 10.03, 1.552], [2.006, 2.006, 1.552], [2.006, 6.018, 1.552], [0.0, 10.03, 3.104], [0.0, 2.006, 3.104], [0.0, 6.018, 3.104], [4.012, 10.03, 3.104], [4.012, 2.006, 3.104], [4.012, 6.018, 3.104], [0.0, 0.0, 4.398], [0.0, 4.012, 4.398], [0.0, 8.024, 4.398], [4.012, 12.035, 4.398], [4.012, 4.012, 4.398], [4.012, 8.024, 4.398], [6.026, -0.017, 5.651], [6.023, 4.088, 5.707], [6.015, 7.94, 5.779], [1.998, -0.066, 5.69], [2.001, 4.096, 5.659], [2.009, 7.988, 5.698], [2.015, 2.043, 7.06], [6.022, 2.016, 7.126], [6.054, 10.039, 7.202], [1.962, 9.951, 7.264], [2.427, 6.036, 7.365], [5.698, 5.952, 7.53], [0.04, 1.991, 8.618], [3.985, 1.988, 8.622], [4.011, 10.153, 8.753], [-0.016, 10.05, 8.903], [0.306, 6.229, 9.025], [-0.065, 3.996, 9.843], [4.799, 8.307, 9.948], [0.073, 0.116, 10.03], [3.975, 0.104, 10.05], [4.112, 3.838, 10.074], [3.539, 6.347, 10.251], [7.442, 8.182, 10.344], [6.059, 5.81, 10.577], [1.922, 3.669, 11.19], [6.064, 0.287, 11.198], [1.322, 6.267, 11.389], [1.746, 0.135, 11.846], [5.505, 3.386, 12.047], [5.542, 9.213, 12.071], [3.956, 7.272, 12.584], [3.973, 1.348, 12.605], [7.905, 10.326, 12.6], [7.843, 4.286, 12.658], [1.47, 2.195, 12.815], [1.57, 8.319, 12.93], [5.442, 11.202, 12.938], [5.417, 5.335, 13.026], [7.129, 7.32, 13.09], [7.069, 1.363, 13.235], [3.124, 10.354, 13.269], [3.078, 4.325, 13.329], [1.464, 6.227, 14.508], [1.514, 0.242, 14.517], [5.533, 3.236, 14.64], [5.538, 9.229, 14.617], [7.11, 11.34, 14.747], [3.068, 8.313, 14.772], [3.076, 2.296, 14.779], [7.072, 5.319, 14.85], [4.665, 0.244, 15.15], [0.657, 3.254, 15.157], [0.614, 9.294, 15.162], [4.638, 6.271, 15.234], [7.077, 1.304, 16.389], [3.039, 10.349, 16.367], [7.092, 7.335, 16.404], [3.03, 4.318, 16.419], [0.622, 5.308, 16.758], [4.628, 2.3, 16.763], [0.624, 11.339, 16.721], [4.619, 8.323, 16.752], [6.237, 4.342, 17.141], [2.21, 1.324, 17.076], [6.236, 10.372, 17.089], [2.202, 7.333, 17.059], [0.639, 3.278, 18.333], [4.637, 0.278, 18.309], [0.624, 9.3, 18.286], [4.623, 6.291, 18.328], [2.204, 5.293, 18.678], [6.229, 2.285, 18.672], [2.21, 11.316, 18.647], [6.21, 8.302, 18.653], [7.799, 6.277, 19.014], [3.792, 3.266, 19.025], [7.812, 0.273, 18.997], [3.788, 9.305, 18.977], [6.208, 4.334, 20.238], [2.196, 1.324, 20.23], [6.203, 10.369, 20.182], [2.192, 7.348, 20.192], [7.81, 8.304, 20.543], [3.798, 5.306, 20.574], [7.825, 2.296, 20.589], [3.789, 11.314, 20.57], [5.374, 7.32, 20.935], [1.355, 4.317, 20.967], [5.364, 1.312, 20.929], [1.346, 10.354, 20.898]]}, "structure_relaxed_in_r2scan": {"lattice_angstrom": [[8.024, 0.0, 0.0], [0.0, 12.035, 0.0], [3.015, -2.185, 37.315]], "species": ["Ta", "Ta", "Ta", "Ta", "Co", "Co", "Co", "Co", "Ta", "Ta", "Ta", "Ta", "Ta", "Ta", "Ta", "Ta", "Co", "P", "Co", "Co", "Ta", "Ta", "Ta", "Ta", "P", "P", "P", "Co", "P", "P", "P", "In", "In", "In", "In", "In", "In", "P", "P", "P", "P", "P", "P", "Al", "Al", "Al", "Al", "Al", "Al", "P", "P", "P", "P", "P", "P", "In", "In", "In", "In", "In", "In", "P", "P", "P", "P", "P", "P", "Al", "Al", "Al", "Al", "Al", "Al", "P", "P", "P", "P", "P", "P", "In", "In", "In", "In", "In", "In", "P", "P", "P", "P", "P", "P", "Al", "Al", "Al", "Al", "Al", "Al", "P", "P", "P", "P", "P", "P", "In", "In", "In", "In", "In", "In", "P", "P", "P", "P", "P", "Al", "Al", "Al", "Al", "Al", "P", "Al", "Ta", "P", "P", "Ta", "P", "P", "P", "Ta", "Ta", "Ta", "Ta", "Co", "P", "Co", "Co", "Ta", "Ta", "Ta", "Ta", "Ta", "Ta", "Ta", "Ta", "Co", "Co", "Co", "Co", "Ta", "Ta", "Ta", "Ta", "Ta", "Ta", "Ta", "Ta", "Co", "Co", "Co", "Co", "Ta", "Ta", "Ta", "Ta", "Ta", "Ta", "Ta", "Ta", "Co", "Co", "Co", "Co", "Ta", "Ta", "Ta", "Ta", "Ta", "Ta", "Ta", "Ta", "Co", "Co", "Co", "Co", "Ta", "Ta", "Ta", "Ta"], "cartesian_positions_angstrom": [[0.796, 5.455, -15.154], [4.777, 2.458, -15.109], [0.789, 11.495, -15.09], [4.776, 8.465, -15.068], [6.404, 10.518, -14.812], [2.35, 7.506, -14.738], [2.371, 1.478, -14.749], [6.383, 4.504, -14.726], [3.919, 11.433, -14.606], [7.939, 8.449, -14.577], [3.924, 5.437, -14.554], [7.942, 2.438, -14.534], [6.301, 0.574, -13.298], [2.298, 3.415, -13.172], [2.351, 9.523, -13.129], [6.391, 6.521, -13.109], [-0.019, 10.528, -12.809], [7.955, 4.457, -12.835], [4.019, 1.551, -12.832], [3.988, 7.378, -12.784], [5.613, 9.627, -12.594], [1.488, 6.532, -12.551], [5.495, 3.555, -12.487], [1.664, 0.424, -12.461], [4.041, 11.489, -12.101], [3.7, 5.227, -12.084], [7.915, 8.414, -12.084], [7.911, 2.336, -12.003], [7.521, 0.122, -11.217], [2.855, 8.164, -11.017], [5.16, 7.8, -10.958], [2.022, 1.931, -10.023], [2.022, 10.603, -10.02], [5.98, 5.47, -9.985], [6.123, 2.275, -9.903], [6.05, 10.235, -9.721], [1.978, 5.987, -9.676], [4.039, 2.01, -8.394], [0.12, 10.024, -8.326], [7.905, 5.97, -8.293], [0.075, 2.042, -8.275], [3.954, 10.135, -8.296], [4.058, 5.93, -8.261], [4.018, 8.038, -7.058], [0.027, 0.008, -7.006], [8.031, 8.019, -7.022], [4.005, 3.956, -6.978], [4.034, 0.052, -6.984], [0.012, 3.998, -6.949], [6.043, 0.008, -5.697], [6.013, 4.002, -5.679], [6.017, 8.036, -5.723], [2.023, 0.014, -5.688], [2.015, 4.005, -5.67], [2.018, 8.012, -5.72], [6.018, 10.03, -4.14], [6.018, 2.006, -4.14], [6.018, 6.018, -4.14], [2.006, 10.03, -4.14], [2.006, 2.006, -4.14], [2.006, 6.018, -4.14], [0.0, 10.03, -2.588], [0.0, 2.006, -2.588], [0.0, 6.018, -2.588], [4.012, 10.03, -2.588], [4.012, 2.006, -2.588], [4.012, 6.018, -2.588], [0.0, 0.0, -1.294], [0.0, 4.012, -1.294], [0.0, 8.024, -1.294], [4.012, 12.035, -1.294], [4.012, 4.012, -1.294], [4.012, 8.024, -1.294], [6.018, 0.0, 0.0], [6.018, 4.012, 0.0], [6.018, 8.024, 0.0], [2.006, 0.0, 0.0], [2.006, 4.012, 0.0], [2.006, 8.024, 0.0], [6.018, 10.03, 1.552], [6.018, 2.006, 1.552], [6.018, 6.018, 1.552], [2.006, 10.03, 1.552], [2.006, 2.006, 1.552], [2.006, 6.018, 1.552], [0.0, 10.03, 3.104], [0.0, 2.006, 3.104], [0.0, 6.018, 3.104], [4.012, 10.03, 3.104], [4.012, 2.006, 3.104], [4.012, 6.018, 3.104], [0.0, 0.0, 4.398], [0.0, 4.012, 4.398], [0.0, 8.024, 4.398], [4.012, 12.035, 4.398], [4.012, 4.012, 4.398], [4.012, 8.024, 4.398], [6.025, -0.027, 5.653], [6.019, 4.087, 5.71], [6.012, 7.912, 5.795], [2.002, -0.06, 5.688], [2.005, 4.089, 5.666], [2.009, 7.977, 5.689], [2.03, 2.034, 7.07], [6.022, 2.007, 7.114], [6.062, 10.024, 7.198], [1.988, 9.946, 7.234], [2.464, 6.04, 7.349], [5.649, 5.91, 7.57], [0.04, 2.009, 8.622], [4.003, 1.943, 8.642], [4.02, 10.106, 8.77], [0.02, 10.08, 8.872], [0.36, 6.244, 9.045], [-0.049, 4.002, 9.85], [4.812, 8.268, 9.966], [0.11, 0.12, 10.021], [4.084, 0.046, 10.049], [4.143, 3.833, 10.031], [3.556, 6.292, 10.305], [7.457, 8.2, 10.263], [6.091, 5.823, 10.571], [1.934, 3.7, 11.172], [6.132, 0.28, 11.226], [1.324, 6.307, 11.399], [1.68, 0.19, 11.922], [5.47, 3.388, 12.063], [5.49, 9.253, 12.09], [3.928, 7.307, 12.596], [3.951, 1.314, 12.584], [7.815, 10.423, 12.572], [7.824, 4.324, 12.65], [1.449, 2.261, 12.842], [1.534, 8.373, 12.9], [5.4, 11.247, 12.995], [5.414, 5.366, 13.009], [7.105, 7.358, 13.072], [7.064, 1.377, 13.252], [3.085, 10.381, 13.295], [3.062, 4.35, 13.303], [1.434, 6.275, 14.48], [1.48, 0.269, 14.534], [5.498, 3.258, 14.64], [5.494, 9.236, 14.625], [7.067, 11.364, 14.8], [3.024, 8.338, 14.815], [3.062, 2.308, 14.794], [7.044, 5.343, 14.846], [4.637, 0.275, 15.176], [0.642, 3.286, 15.162], [0.563, 9.33, 15.139], [4.616, 6.297, 15.229], [7.092, 1.342, 16.408], [3.024, 10.362, 16.403], [7.074, 7.352, 16.401], [3.043, 4.339, 16.434], [0.629, 5.328, 16.748], [4.621, 2.307, 16.787], [0.608, 11.345, 16.751], [4.598, 8.337, 16.764], [6.216, 4.358, 17.15], [2.201, 1.348, 17.113], [6.214, 10.379, 17.104], [2.175, 7.359, 17.092], [0.628, 3.294, 18.355], [4.638, 0.275, 18.333], [0.613, 9.308, 18.318], [4.621, 6.29, 18.348], [2.2, 5.3, 18.696], [6.234, 2.279, 18.693], [2.211, 11.323, 18.67], [6.203, 8.303, 18.671], [7.797, 6.282, 19.016], [3.803, 3.28, 19.039], [7.823, 0.273, 19.011], [3.784, 9.304, 19.019], [6.232, 4.349, 20.26], [2.223, 1.353, 20.248], [6.229, 10.374, 20.213], [2.201, 7.365, 20.223], [7.822, 8.31, 20.567], [3.812, 5.323, 20.6], [7.838, 2.297, 20.613], [3.802, 11.316, 20.593], [5.37, 7.352, 20.967], [1.359, 4.35, 20.989], [5.375, 1.313, 20.969], [1.352, 10.372, 20.94]]}}, {"contact_face": "(110)", "contact_strains_percent": [-3.0, -6.7], "area_angstrom2": 96.6, "formula": "Al25Co38In25P55Ta61", "electron_barrier_eV": 1.05, "hole_barrier_eV": 1.18, "interface_energy_J_per_m2": 0.2, "rough_electron_barriers_at_the_semiconductors_upper_and_lower_faces_from_the_field_in_its_middle_eV": [0.79, 1.3], "k_mesh": [4, 2, 1], "largest_force_eV_per_angstrom": 0.095, "relaxation_settled": true, "thickest_mixed_layer_angstrom": 1.0, "contact_atoms": 99, "contact_atoms_over_3.6_angstrom_from_the_semiconductors": 50, "structure_from_the_learned_potential": {"lattice_angstrom": [[-8.024, 0.0, 0.0], [-4.012, -12.035, 0.0], [3.791, -0.27, 38.343]], "species": ["Ta", "Ta", "Ta", "Ta", "Ta", "Ta", "Ta", "Ta", "Ta", "Ta", "Ta", "Ta", "Ta", "Ta", "Ta", "P", "P", "P", "P", "P", "Co", "Co", "Co", "Co", "Co", "Co", "Co", "Co", "Co", "Co", "P", "P", "Al", "In", "In", "In", "In", "In", "In", "P", "P", "P", "P", "P", "P", "Al", "Al", "Al", "Al", "Al", "Al", "P", "P", "P", "P", "P", "P", "In", "In", "In", "In", "In", "In", "P", "P", "P", "P", "P", "P", "Al", "Al", "Al", "Al", "Al", "Al", "P", "P", "P", "P", "P", "P", "In", "In", "In", "In", "In", "In", "P", "P", "P", "P", "P", "P", "Al", "Al", "Al", "Al", "Al", "Al", "P", "P", "P", "P", "P", "P", "In", "In", "In", "In", "In", "In", "P", "P", "P", "P", "P", "P", "Al", "Al", "Al", "Al", "Al", "Al", "In", "P", "Ta", "Co", "Co", "Co", "Co", "Co", "Co", "Co", "Co", "P", "P", "P", "P", "P", "Ta", "Ta", "Ta", "Ta", "Ta", "Ta", "Ta", "Ta", "Ta", "Ta", "Ta", "Ta", "Ta", "Ta", "Ta", "Ta", "Ta", "Ta", "Ta", "Ta", "Co", "Co", "Co", "Co", "Co", "Co", "Co", "Co", "Co", "Co", "Ta", "Ta", "Ta", "Ta", "Ta", "Ta", "Ta", "Ta", "Ta", "Ta", "Ta", "Ta", "Ta", "Ta", "Ta", "Ta", "Ta", "Ta", "Ta", "Ta", "Co", "Co", "Co", "Co", "Co", "Co", "Co", "Co", "Co", "Co", "Ta", "Ta", "Ta", "Ta", "Ta"], "cartesian_positions_angstrom": [[-9.365, -5.762, -14.751], [-6.675, -5.762, -14.75], [-6.679, -0.941, -14.708], [-1.338, -0.941, -14.708], [-2.678, -3.366, -14.711], [-5.338, -3.367, -14.711], [-6.678, -10.592, -14.68], [-10.698, -8.175, -14.683], [-9.363, -10.592, -14.679], [-5.342, -8.175, -14.683], [-8.021, -3.349, -13.452], [-8.021, -8.188, -13.259], [-4.01, -0.985, -13.225], [-4.01, -10.595, -13.21], [-4.009, -5.723, -13.223], [-8.02, -5.735, -12.562], [-8.02, -10.632, -12.458], [-8.021, -0.959, -12.458], [-4.01, -8.162, -12.423], [-4.008, -3.366, -12.382], [-1.925, -2.183, -12.317], [-6.092, -2.185, -12.316], [-10.009, -6.942, -12.295], [-6.03, -6.943, -12.294], [-10.008, -9.386, -12.257], [-6.034, -9.384, -12.258], [-1.888, -4.529, -12.18], [-6.129, -4.529, -12.179], [-10.014, -11.809, -12.11], [-6.029, -11.809, -12.111], [-9.134, -8.116, -10.696], [-6.91, -8.115, -10.694], [-8.029, -3.335, -10.754], [-5.824, -1.42, -9.907], [-2.21, -1.416, -9.912], [-2.043, -5.693, -9.869], [-5.98, -5.691, -9.866], [-5.977, -10.441, -9.795], [-10.069, -10.444, -9.795], [-8.028, -2.031, -8.491], [-4.01, -5.984, -8.289], [-8.023, -5.916, -8.281], [-4.013, -1.97, -8.232], [-4.011, -10.042, -8.251], [-8.024, -10.148, -8.226], [-8.021, -8.023, -7.077], [-8.023, -0.02, -7.02], [-4.009, -8.009, -7.0], [-8.019, -3.96, -7.001], [-4.007, -4.009, -6.984], [-4.011, -0.019, -6.888], [-10.013, -8.02, -5.716], [-1.998, -3.992, -5.692], [-6.028, -8.02, -5.717], [-6.016, -3.992, -5.692], [-10.063, -12.058, -5.672], [-5.982, -12.058, -5.672], [-10.03, -10.03, -4.14], [-2.006, -6.018, -4.14], [-6.018, -10.03, -4.14], [-6.018, -6.018, -4.14], [-6.018, -2.006, -4.14], [-2.006, -2.006, -4.14], [-8.024, -10.03, -2.588], [-8.024, -6.018, -2.588], [-4.012, -10.03, -2.588], [-4.012, -6.018, -2.588], [-4.012, -2.006, -2.588], [-8.024, -2.006, -2.588], [-8.024, -8.024, -1.294], [-8.024, -4.012, -1.294], [-4.012, -8.024, -1.294], [-4.012, -4.012, -1.294], [-8.024, -12.035, -1.294], [0.0, 0.0, -1.294], [-10.03, -8.024, 0.0], [-2.006, -4.012, 0.0], [-6.018, -8.024, 0.0], [-6.018, -4.012, 0.0], [-10.03, -12.035, 0.0], [-6.018, -12.035, 0.0], [-10.03, -10.03, 1.552], [-2.006, -6.018, 1.552], [-6.018, -10.03, 1.552], [-6.018, -6.018, 1.552], [-6.018, -2.006, 1.552], [-2.006, -2.006, 1.552], [-8.024, -10.03, 3.104], [-8.024, -6.018, 3.104], [-4.012, -10.03, 3.104], [-4.012, -6.018, 3.104], [-4.012, -2.006, 3.104], [-8.024, -2.006, 3.104], [-8.024, -8.024, 4.398], [-8.024, -4.012, 4.398], [-4.012, -8.024, 4.398], [-4.012, -4.012, 4.398], [-8.024, -12.035, 4.398], [0.0, 0.0, 4.398], [-10.049, -8.089, 5.698], [-2.02, -3.902, 5.666], [-6.02, -8.121, 5.708], [-5.996, -4.027, 5.615], [-10.037, -11.969, 5.728], [-6.001, -12.05, 5.784], [-2.117, -5.972, 7.035], [-6.042, -6.047, 7.104], [-5.792, -2.021, 7.132], [-1.956, -2.009, 7.42], [-6.053, -10.062, 7.404], [-10.112, -10.004, 7.415], [-7.75, -2.508, 8.602], [-8.127, -6.128, 8.64], [-4.09, -5.84, 8.784], [-8.084, -10.053, 8.92], [-4.013, -1.997, 8.931], [-4.097, -9.801, 9.023], [-7.219, -4.36, 9.985], [-2.017, -5.94, 10.122], [-8.233, -11.984, 10.258], [-4.272, -7.756, 10.286], [-7.141, -1.12, 10.338], [-4.189, -3.922, 10.422], [-8.043, -8.028, 10.503], [-1.495, -0.842, 10.63], [-4.246, -10.79, 11.388], [-10.1, -11.918, 11.991], [-10.306, -7.347, 11.996], [-6.17, -4.833, 12.02], [-6.112, -7.377, 12.063], [-2.273, -4.789, 12.082], [-2.25, -2.35, 12.125], [-6.225, -2.4, 12.18], [-6.436, -11.896, 12.235], [-10.169, -9.588, 12.31], [-8.255, -3.674, 12.284], [-4.229, -6.072, 12.336], [-6.31, -9.624, 12.403], [-4.275, -1.239, 12.443], [-8.22, -6.191, 12.996], [-8.232, -1.17, 13.062], [-4.219, -8.498, 13.21], [-4.23, -3.649, 13.22], [-8.292, -10.837, 13.334], [-10.961, -10.86, 14.554], [-6.909, -3.653, 14.543], [-2.878, -6.05, 14.545], [-1.555, -3.633, 14.549], [-5.564, -6.049, 14.554], [-5.538, -10.859, 14.602], [-2.897, -1.21, 14.613], [-9.56, -8.442, 14.608], [-5.588, -1.206, 14.629], [-6.935, -8.442, 14.625], [-8.238, -6.036, 15.89], [-4.229, -8.434, 15.998], [-8.247, -1.234, 15.927], [-8.25, -10.86, 16.067], [-4.232, -3.639, 15.993], [-10.243, -7.229, 16.827], [-6.232, -9.644, 16.855], [-2.215, -2.436, 16.832], [-6.265, -0.028, 16.847], [-6.249, -4.842, 16.813], [-2.213, -4.842, 16.81], [-6.244, -7.23, 16.834], [-2.213, -0.033, 16.854], [-10.264, -9.646, 16.846], [-6.256, -2.439, 16.833], [-4.229, -6.036, 17.672], [-8.246, -8.418, 17.676], [-4.236, -1.24, 17.686], [-4.234, -10.863, 17.674], [-8.244, -3.647, 17.66], [-9.564, -6.041, 19.104], [-5.551, -8.447, 19.113], [-1.542, -1.228, 19.115], [-9.564, -10.854, 19.117], [-5.55, -3.636, 19.102], [-2.912, -8.446, 19.111], [-6.927, -10.852, 19.12], [-2.914, -3.635, 19.101], [-6.923, -1.227, 19.114], [-6.923, -6.04, 19.105], [-8.241, -8.45, 20.553], [-4.23, -10.857, 20.552], [-8.241, -3.63, 20.546], [-4.23, -1.194, 20.544], [-4.229, -6.06, 20.532], [-10.249, -9.653, 21.396], [-2.222, -0.015, 21.396], [-2.213, -4.84, 21.366], [-6.248, -2.419, 21.377], [-6.244, -7.249, 21.383], [-10.242, -7.251, 21.383], [-6.239, -9.654, 21.398], [-2.215, -2.42, 21.377], [-6.243, -0.016, 21.396], [-6.25, -4.841, 21.368], [-4.229, -8.457, 22.259], [-8.242, -10.846, 22.29], [-4.23, -3.627, 22.153], [-8.242, -1.226, 22.282], [-8.241, -6.041, 22.276]]}, "structure_relaxed_in_r2scan": {"lattice_angstrom": [[-8.024, 0.0, 0.0], [-4.012, -12.035, 0.0], [3.787, -0.275, 38.368]], "species": ["Ta", "Ta", "Ta", "Ta", "Ta", "Ta", "Ta", "Ta", "Ta", "Ta", "Ta", "Ta", "Ta", "Ta", "Ta", "P", "P", "P", "P", "P", "Co", "Co", "Co", "Co", "Co", "Co", "Co", "Co", "Co", "Co", "P", "P", "Al", "In", "In", "In", "In", "In", "In", "P", "P", "P", "P", "P", "P", "Al", "Al", "Al", "Al", "Al", "Al", "P", "P", "P", "P", "P", "P", "In", "In", "In", "In", "In", "In", "P", "P", "P", "P", "P", "P", "Al", "Al", "Al", "Al", "Al", "Al", "P", "P", "P", "P", "P", "P", "In", "In", "In", "In", "In", "In", "P", "P", "P", "P", "P", "P", "Al", "Al", "Al", "Al", "Al", "Al", "P", "P", "P", "P", "P", "P", "In", "In", "In", "In", "In", "In", "P", "P", "P", "P", "P", "P", "Al", "Al", "Al", "Al", "Al", "Al", "In", "P", "Ta", "Co", "Co", "Co", "Co", "Co", "Co", "Co", "Co", "P", "P", "P", "P", "P", "Ta", "Ta", "Ta", "Ta", "Ta", "Ta", "Ta", "Ta", "Ta", "Ta", "Ta", "Ta", "Ta", "Ta", "Ta", "Ta", "Ta", "Ta", "Ta", "Ta", "Co", "Co", "Co", "Co", "Co", "Co", "Co", "Co", "Co", "Co", "Ta", "Ta", "Ta", "Ta", "Ta", "Ta", "Ta", "Ta", "Ta", "Ta", "Ta", "Ta", "Ta", "Ta", "Ta", "Ta", "Ta", "Ta", "Ta", "Ta", "Co", "Co", "Co", "Co", "Co", "Co", "Co", "Co", "Co", "Co", "Ta", "Ta", "Ta", "Ta", "Ta"], "cartesian_positions_angstrom": [[-9.378, -5.76, -14.735], [-6.664, -5.76, -14.737], [-6.674, -0.943, -14.696], [-1.346, -0.942, -14.697], [-2.678, -3.358, -14.708], [-5.342, -3.356, -14.709], [-6.673, -10.587, -14.687], [-10.701, -8.173, -14.661], [-9.371, -10.585, -14.689], [-5.34, -8.171, -14.661], [-8.021, -3.345, -13.418], [-8.022, -8.175, -13.233], [-4.011, -0.982, -13.215], [-4.012, -10.603, -13.2], [-4.007, -5.707, -13.205], [-8.018, -5.733, -12.556], [-8.024, -10.623, -12.473], [-8.023, -0.961, -12.45], [-4.008, -8.16, -12.41], [-4.009, -3.354, -12.38], [-1.937, -2.186, -12.331], [-6.085, -2.186, -12.33], [-10.03, -6.945, -12.317], [-6.009, -6.946, -12.318], [-10.02, -9.383, -12.282], [-6.024, -9.384, -12.283], [-1.88, -4.542, -12.204], [-6.132, -4.541, -12.205], [-10.02, -11.797, -12.138], [-6.027, -11.799, -12.137], [-9.135, -8.116, -10.691], [-6.908, -8.118, -10.692], [-8.028, -3.327, -10.732], [-5.822, -1.424, -9.931], [-2.206, -1.422, -9.934], [-2.041, -5.687, -9.872], [-5.978, -5.691, -9.873], [-5.964, -10.456, -9.811], [-10.083, -10.453, -9.811], [-8.026, -2.018, -8.475], [-4.01, -5.988, -8.29], [-8.022, -5.921, -8.271], [-4.012, -1.987, -8.246], [-4.011, -10.033, -8.249], [-8.023, -10.146, -8.24], [-8.022, -8.032, -7.067], [-8.024, -0.005, -7.015], [-4.01, -8.008, -6.996], [-8.023, -3.96, -6.991], [-4.011, -4.017, -6.981], [-4.011, -0.029, -6.902], [-10.014, -8.02, -5.71], [-2.003, -3.992, -5.687], [-6.03, -8.02, -5.71], [-6.018, -3.992, -5.687], [-10.06, -12.055, -5.672], [-5.987, -12.055, -5.671], [-10.03, -10.03, -4.14], [-2.006, -6.018, -4.14], [-6.018, -10.03, -4.14], [-6.018, -6.018, -4.14], [-6.018, -2.006, -4.14], [-2.006, -2.006, -4.14], [-8.024, -10.03, -2.588], [-8.024, -6.018, -2.588], [-4.012, -10.03, -2.588], [-4.012, -6.018, -2.588], [-4.012, -2.006, -2.588], [-8.024, -2.006, -2.588], [-8.024, -8.024, -1.294], [-8.024, -4.012, -1.294], [-4.012, -8.024, -1.294], [-4.012, -4.012, -1.294], [-8.024, -12.035, -1.294], [0.0, 0.0, -1.294], [-10.03, -8.024, 0.0], [-2.006, -4.012, 0.0], [-6.018, -8.024, 0.0], [-6.018, -4.012, 0.0], [-10.03, -12.035, 0.0], [-6.018, -12.035, 0.0], [-10.03, -10.03, 1.552], [-2.006, -6.018, 1.552], [-6.018, -10.03, 1.552], [-6.018, -6.018, 1.552], [-6.018, -2.006, 1.552], [-2.006, -2.006, 1.552], [-8.024, -10.03, 3.104], [-8.024, -6.018, 3.104], [-4.012, -10.03, 3.104], [-4.012, -6.018, 3.104], [-4.012, -2.006, 3.104], [-8.024, -2.006, 3.104], [-8.024, -8.024, 4.398], [-8.024, -4.012, 4.398], [-4.012, -8.024, 4.398], [-4.012, -4.012, 4.398], [-8.024, -12.035, 4.398], [0.0, 0.0, 4.398], [-10.053, -8.084, 5.713], [-2.021, -3.908, 5.664], [-6.022, -8.122, 5.712], [-5.995, -4.03, 5.627], [-10.036, -11.963, 5.732], [-5.999, -12.035, 5.778], [-2.105, -5.967, 7.052], [-6.038, -6.055, 7.11], [-5.784, -2.014, 7.125], [-1.942, -2.0, 7.384], [-6.051, -10.06, 7.417], [-10.124, -10.0, 7.425], [-7.756, -2.498, 8.596], [-8.114, -6.097, 8.655], [-4.096, -5.812, 8.801], [-8.097, -10.052, 8.927], [-3.983, -1.987, 8.914], [-4.1, -9.788, 9.044], [-7.201, -4.314, 10.006], [-2.011, -5.945, 10.149], [-8.21, -11.99, 10.25], [-4.278, -7.749, 10.299], [-7.11, -1.107, 10.321], [-4.162, -3.889, 10.42], [-8.049, -8.024, 10.53], [-1.46, -0.846, 10.601], [-4.25, -10.806, 11.44], [-10.111, -11.922, 11.999], [-10.308, -7.341, 12.017], [-6.177, -4.819, 12.061], [-6.124, -7.369, 12.096], [-2.277, -4.786, 12.109], [-2.284, -2.341, 12.139], [-6.206, -2.404, 12.172], [-6.441, -11.903, 12.213], [-10.161, -9.568, 12.298], [-8.266, -3.73, 12.278], [-4.25, -6.079, 12.352], [-6.319, -9.593, 12.4], [-4.276, -1.227, 12.428], [-8.216, -6.211, 13.002], [-8.248, -1.228, 13.039], [-4.214, -8.52, 13.194], [-4.239, -3.655, 13.184], [-8.292, -10.82, 13.302], [-10.954, -10.861, 14.538], [-6.908, -3.653, 14.536], [-2.878, -6.045, 14.54], [-1.559, -3.636, 14.552], [-5.565, -6.044, 14.571], [-5.543, -10.867, 14.579], [-2.895, -1.213, 14.588], [-9.554, -8.433, 14.617], [-5.59, -1.213, 14.597], [-6.943, -8.438, 14.64], [-8.24, -6.021, 15.922], [-4.23, -8.415, 15.983], [-8.249, -1.24, 15.934], [-8.248, -10.873, 16.058], [-4.236, -3.632, 15.99], [-10.246, -7.228, 16.854], [-6.221, -9.65, 16.858], [-2.22, -2.427, 16.841], [-6.26, -0.029, 16.847], [-6.244, -4.838, 16.837], [-2.219, -4.839, 16.828], [-6.243, -7.231, 16.857], [-2.209, -0.032, 16.856], [-10.27, -9.648, 16.846], [-6.253, -2.429, 16.835], [-4.231, -6.03, 17.69], [-8.249, -8.434, 17.674], [-4.236, -1.239, 17.702], [-4.233, -10.853, 17.668], [-8.249, -3.632, 17.667], [-9.557, -6.042, 19.113], [-5.542, -8.452, 19.129], [-1.532, -1.222, 19.125], [-9.555, -10.846, 19.125], [-5.545, -3.631, 19.118], [-2.926, -8.451, 19.126], [-6.94, -10.844, 19.124], [-2.925, -3.63, 19.116], [-6.934, -1.219, 19.117], [-6.934, -6.042, 19.112], [-8.246, -8.453, 20.563], [-4.234, -10.847, 20.564], [-8.247, -3.632, 20.556], [-4.235, -1.202, 20.553], [-4.235, -6.058, 20.554], [-10.25, -9.65, 21.421], [-2.23, -0.015, 21.402], [-2.213, -4.844, 21.38], [-6.251, -2.42, 21.393], [-6.246, -7.25, 21.401], [-10.248, -7.25, 21.396], [-6.242, -9.648, 21.415], [-2.217, -2.42, 21.389], [-6.24, -0.015, 21.396], [-6.255, -4.844, 21.377], [-4.234, -8.451, 22.283], [-8.247, -10.856, 22.299], [-4.234, -3.626, 22.178], [-8.246, -1.218, 22.281], [-8.246, -6.042, 22.284]]}}, {"contact_face": "(001)", "contact_strains_percent": [4.3, 4.3], "area_angstrom2": 80.5, "formula": "Al20Co21In20P47Ta40", "electron_barrier_eV": 0.96, "hole_barrier_eV": 1.27, "interface_energy_J_per_m2": 0.31, "rough_electron_barriers_at_the_semiconductors_upper_and_lower_faces_from_the_field_in_its_middle_eV": [0.71, 1.21], "k_mesh": [4, 4, 1], "largest_force_eV_per_angstrom": 0.103, "relaxation_settled": true, "thickest_mixed_layer_angstrom": 0.4, "contact_atoms": 61, "contact_atoms_over_3.6_angstrom_from_the_semiconductors": 37, "structure_from_the_learned_potential": {"lattice_angstrom": [[4.012, 8.024, 0.0], [-8.024, 4.012, 0.0], [1.697, -4.321, 36.111]], "species": ["Co", "Co", "Co", "Co", "Ta", "Ta", "Ta", "Ta", "Ta", "Ta", "Ta", "Ta", "P", "Co", "Co", "Co", "P", "P", "P", "P", "In", "In", "In", "In", "In", "P", "P", "P", "P", "P", "Al", "Al", "Al", "Al", "Al", "P", "P", "P", "P", "P", "In", "In", "In", "In", "In", "P", "P", "P", "P", "P", "Al", "Al", "Al", "Al", "Al", "P", "P", "P", "P", "P", "In", "In", "In", "In", "In", "P", "P", "P", "P", "P", "Al", "Al", "Al", "Al", "Al", "P", "P", "P", "P", "P", "In", "In", "In", "In", "In", "P", "P", "P", "P", "P", "Al", "Al", "Al", "Al", "Al", "P", "P", "P", "P", "P", "Co", "Co", "P", "P", "Ta", "Ta", "Ta", "Ta", "Ta", "Ta", "Ta", "Ta", "Co", "Co", "Co", "Co", "Ta", "Ta", "Ta", "Ta", "Ta", "Ta", "Ta", "Ta", "Co", "Co", "Co", "Co", "Ta", "Ta", "Ta", "Ta", "Ta", "Ta", "Ta", "Ta", "Co", "Co", "Co", "Co", "Ta", "Ta", "Ta", "Ta", "Ta", "Ta", "Ta", "Ta"], "cartesian_positions_angstrom": [[-4.028, 8.041, -14.335], [-2.021, 2.021, -14.283], [-6.031, 4.026, -14.279], [-0.018, 6.033, -14.254], [-1.804, 4.414, -13.199], [1.775, 7.65, -13.195], [0.366, 1.812, -13.198], [-4.407, 2.22, -13.198], [-4.443, 5.669, -13.145], [-3.612, 10.407, -13.143], [-1.674, 7.615, -13.097], [1.639, 4.443, -13.087], [-4.026, 8.036, -12.079], [-2.017, 2.021, -11.785], [-6.027, 4.022, -11.752], [-0.017, 6.039, -11.713], [-3.665, 3.882, -11.451], [0.125, 8.393, -11.443], [3.639, 8.177, -11.448], [-0.165, 3.666, -11.444], [-2.08, 6.04, -10.137], [2.07, 5.997, -10.144], [-6.086, 5.772, -9.955], [-1.938, 10.282, -9.963], [-2.008, 2.004, -9.34], [-0.002, 6.024, -8.394], [-4.014, 9.989, -8.42], [-4.01, 6.069, -8.414], [-0.15, 10.032, -8.117], [0.148, 2.016, -8.118], [-4.009, 8.031, -7.056], [0.048, 4.105, -6.984], [-0.043, 7.944, -6.983], [-4.006, 11.97, -6.986], [-4.012, 4.088, -6.984], [-6.015, 4.012, -5.684], [2.046, 4.023, -5.694], [1.994, 8.01, -5.709], [-1.987, 4.026, -5.709], [-2.041, 8.012, -5.692], [-2.006, 10.03, -4.14], [-6.018, 6.018, -4.14], [2.006, 6.018, -4.14], [-2.006, 2.006, -4.14], [-2.006, 6.018, -4.14], [0.0, 10.03, -2.588], [-4.012, 6.018, -2.588], [-4.012, 10.03, -2.588], [0.0, 2.006, -2.588], [0.0, 6.018, -2.588], [-4.012, 4.012, -1.294], [-4.012, 8.024, -1.294], [0.0, 0.0, -1.294], [0.0, 4.012, -1.294], [0.0, 8.024, -1.294], [-6.018, 4.012, 0.0], [2.006, 4.012, 0.0], [2.006, 8.024, 0.0], [-2.006, 4.012, 0.0], [-2.006, 8.024, 0.0], [-2.006, 10.03, 1.552], [-6.018, 6.018, 1.552], [2.006, 6.018, 1.552], [-2.006, 2.006, 1.552], [-2.006, 6.018, 1.552], [0.0, 10.03, 3.104], [-4.012, 6.018, 3.104], [-4.012, 10.03, 3.104], [0.0, 2.006, 3.104], [0.0, 6.018, 3.104], [-4.012, 4.012, 4.398], [-4.012, 8.024, 4.398], [0.0, 0.0, 4.398], [0.0, 4.012, 4.398], [0.0, 8.024, 4.398], [-6.016, 4.015, 5.71], [2.013, 3.911, 5.691], [2.017, 8.119, 5.677], [-2.014, 4.0, 5.712], [-2.02, 8.009, 5.729], [2.06, 6.022, 7.021], [-1.969, 10.039, 7.25], [-2.114, 5.985, 7.271], [-1.983, 2.049, 7.325], [-6.034, 5.959, 7.335], [0.074, 6.048, 8.536], [-4.061, 10.016, 8.688], [-4.008, 2.044, 8.886], [-0.004, 2.008, 8.956], [-4.067, 5.848, 8.978], [0.032, 7.961, 9.933], [0.3, 4.18, 9.973], [-4.047, 8.011, 9.974], [3.877, 7.91, 10.162], [-4.217, 3.86, 10.481], [2.152, 4.414, 11.507], [1.944, 7.879, 11.615], [-2.375, 11.089, 11.613], [-2.483, 7.846, 11.705], [-0.489, 5.42, 11.803], [-4.034, 9.617, 12.025], [-0.297, 7.597, 12.136], [-2.512, 3.543, 12.288], [-6.378, 5.767, 12.4], [3.98, 8.028, 13.37], [1.479, 6.004, 13.383], [-4.743, 4.069, 13.397], [-0.011, 3.45, 13.379], [-4.588, 7.374, 13.426], [1.312, 9.345, 13.523], [-2.086, 6.04, 13.534], [-1.882, 9.442, 13.56], [-4.283, 9.73, 14.555], [-2.327, 3.732, 14.585], [-0.326, 7.713, 14.63], [-6.377, 5.774, 14.623], [-0.674, 1.991, 15.778], [-2.704, 7.99, 15.854], [1.981, 4.068, 15.799], [-4.064, 2.129, 15.853], [-4.022, 5.432, 15.823], [2.058, 7.445, 15.806], [-6.632, 3.408, 15.812], [-0.572, 5.347, 15.838], [-2.325, 3.723, 16.99], [-4.329, 9.742, 16.984], [-6.358, 5.737, 17.027], [-0.32, 7.73, 17.006], [-4.7, 4.007, 18.212], [1.33, 5.983, 18.187], [-2.042, 6.084, 18.205], [-0.066, 0.074, 18.194], [0.041, 3.427, 18.196], [-1.969, 9.474, 18.207], [-2.621, 1.351, 18.205], [-4.599, 7.37, 18.202], [-6.347, 5.728, 19.418], [-0.324, 7.728, 19.413], [-2.33, 3.719, 19.389], [-4.337, 9.736, 19.405], [-0.712, 1.986, 20.594], [-2.666, 8.013, 20.578], [1.975, 4.052, 20.579], [-4.066, 2.114, 20.589], [-3.947, 5.442, 20.602], [2.022, 7.433, 20.572], [-6.633, 3.389, 20.578], [-0.592, 5.329, 20.585]]}, "structure_relaxed_in_r2scan": {"lattice_angstrom": [[4.012, 8.024, 0.0], [-8.024, 4.012, 0.0], [1.703, -4.29, 36.071]], "species": ["Co", "Co", "Co", "Co", "Ta", "Ta", "Ta", "Ta", "Ta", "Ta", "Ta", "Ta", "P", "Co", "Co", "Co", "P", "P", "P", "P", "In", "In", "In", "In", "In", "P", "P", "P", "P", "P", "Al", "Al", "Al", "Al", "Al", "P", "P", "P", "P", "P", "In", "In", "In", "In", "In", "P", "P", "P", "P", "P", "Al", "Al", "Al", "Al", "Al", "P", "P", "P", "P", "P", "In", "In", "In", "In", "In", "P", "P", "P", "P", "P", "Al", "Al", "Al", "Al", "Al", "P", "P", "P", "P", "P", "In", "In", "In", "In", "In", "P", "P", "P", "P", "P", "Al", "Al", "Al", "Al", "Al", "P", "P", "P", "P", "P", "Co", "Co", "P", "P", "Ta", "Ta", "Ta", "Ta", "Ta", "Ta", "Ta", "Ta", "Co", "Co", "Co", "Co", "Ta", "Ta", "Ta", "Ta", "Ta", "Ta", "Ta", "Ta", "Co", "Co", "Co", "Co", "Ta", "Ta", "Ta", "Ta", "Ta", "Ta", "Ta", "Ta", "Co", "Co", "Co", "Co", "Ta", "Ta", "Ta", "Ta", "Ta", "Ta", "Ta", "Ta"], "cartesian_positions_angstrom": [[-4.02, 8.031, -14.256], [-2.018, 2.01, -14.236], [-6.026, 4.015, -14.229], [-0.007, 6.018, -14.176], [-1.789, 4.394, -13.141], [1.774, 7.645, -13.138], [0.349, 1.757, -13.118], [-4.382, 2.259, -13.11], [-4.464, 5.667, -13.055], [-3.577, 10.384, -13.046], [-1.651, 7.619, -13.004], [1.634, 4.42, -13.005], [-4.018, 8.023, -11.976], [-2.015, 2.009, -11.772], [-6.024, 4.014, -11.702], [-0.007, 6.02, -11.582], [-3.676, 3.899, -11.344], [0.17, 8.39, -11.38], [3.663, 8.148, -11.343], [-0.186, 3.649, -11.384], [-2.137, 6.049, -10.134], [2.131, 5.985, -10.139], [-6.056, 5.783, -9.94], [-1.968, 10.261, -9.945], [-2.004, 2.006, -9.32], [-0.0, 6.017, -8.438], [-4.017, 9.98, -8.375], [-4.009, 6.066, -8.372], [-0.156, 10.033, -8.106], [0.156, 2.003, -8.103], [-4.012, 8.024, -7.023], [0.045, 4.098, -6.999], [-0.046, 7.937, -7.001], [-4.016, 11.965, -6.966], [-4.009, 4.08, -6.964], [-6.019, 4.012, -5.673], [2.033, 4.027, -5.683], [1.98, 8.008, -5.702], [-1.981, 4.028, -5.702], [-2.033, 8.01, -5.684], [-2.006, 10.03, -4.14], [-6.018, 6.018, -4.14], [2.006, 6.018, -4.14], [-2.006, 2.006, -4.14], [-2.006, 6.018, -4.14], [0.0, 10.03, -2.588], [-4.012, 6.018, -2.588], [-4.012, 10.03, -2.588], [0.0, 2.006, -2.588], [0.0, 6.018, -2.588], [-4.012, 4.012, -1.294], [-4.012, 8.024, -1.294], [0.0, 0.0, -1.294], [0.0, 4.012, -1.294], [0.0, 8.024, -1.294], [-6.018, 4.012, 0.0], [2.006, 4.012, 0.0], [2.006, 8.024, 0.0], [-2.006, 4.012, 0.0], [-2.006, 8.024, 0.0], [-2.006, 10.03, 1.552], [-6.018, 6.018, 1.552], [2.006, 6.018, 1.552], [-2.006, 2.006, 1.552], [-2.006, 6.018, 1.552], [0.0, 10.03, 3.104], [-4.012, 6.018, 3.104], [-4.012, 10.03, 3.104], [0.0, 2.006, 3.104], [0.0, 6.018, 3.104], [-4.012, 4.012, 4.398], [-4.012, 8.024, 4.398], [0.0, 0.0, 4.398], [0.0, 4.012, 4.398], [0.0, 8.024, 4.398], [-6.016, 4.03, 5.703], [2.01, 3.919, 5.69], [2.014, 8.123, 5.672], [-2.015, 3.992, 5.715], [-2.019, 8.005, 5.723], [2.049, 6.032, 7.028], [-1.971, 10.045, 7.23], [-2.12, 5.978, 7.275], [-1.982, 2.039, 7.345], [-6.039, 5.968, 7.347], [0.063, 6.039, 8.554], [-4.056, 10.042, 8.671], [-4.029, 2.04, 8.886], [-0.003, 1.982, 8.986], [-4.069, 5.893, 8.991], [0.015, 7.957, 9.952], [0.317, 4.153, 9.972], [-3.986, 8.067, 9.987], [3.877, 7.869, 10.21], [-4.234, 3.882, 10.452], [2.175, 4.463, 11.496], [1.94, 7.942, 11.632], [-2.309, 11.07, 11.624], [-2.43, 7.833, 11.7], [-0.4, 5.424, 11.807], [-4.003, 9.624, 12.058], [-0.256, 7.597, 12.175], [-2.554, 3.594, 12.277], [-6.359, 5.776, 12.419], [3.998, 8.025, 13.349], [1.514, 6.036, 13.387], [-4.758, 4.062, 13.425], [-0.026, 3.426, 13.402], [-4.581, 7.393, 13.418], [1.326, 9.393, 13.538], [-2.045, 6.039, 13.522], [-1.872, 9.413, 13.572], [-4.269, 9.752, 14.569], [-2.316, 3.747, 14.612], [-0.284, 7.701, 14.65], [-6.352, 5.798, 14.631], [-0.651, 2.035, 15.788], [-2.696, 8.015, 15.87], [2.009, 4.097, 15.804], [-4.074, 2.119, 15.859], [-4.009, 5.44, 15.808], [2.071, 7.46, 15.811], [-6.661, 3.404, 15.817], [-0.562, 5.368, 15.843], [-2.313, 3.737, 16.996], [-4.335, 9.75, 17.0], [-6.343, 5.746, 17.022], [-0.313, 7.747, 17.025], [-4.685, 4.028, 18.234], [1.314, 6.022, 18.216], [-2.023, 6.08, 18.237], [-0.06, 0.117, 18.218], [0.032, 3.448, 18.235], [-1.935, 9.472, 18.222], [-2.624, 1.388, 18.228], [-4.598, 7.355, 18.216], [-6.336, 5.741, 19.458], [-0.31, 7.74, 19.444], [-2.325, 3.736, 19.416], [-4.324, 9.758, 19.408], [-0.698, 2.013, 20.649], [-2.663, 8.049, 20.594], [2.02, 4.08, 20.601], [-4.068, 2.132, 20.633], [-3.934, 5.457, 20.649], [2.042, 7.445, 20.598], [-6.654, 3.392, 20.595], [-0.563, 5.338, 20.641]]}}], "notes_on_the_results": {"notes": ["in cells 1, 2 and 3 the two interfaces together are rich in the semiconductor's anions, as the search could choose among a face's endings and add atoms; a real contact with fewer to draw on could have another barrier", "in 1 of its 3 cells the two crystals have mixed, so the interface isn't abrupt: the barrier there is that of the mixed layer found, and not of the contact's own crystal and face, and the interface energy includes the heat of that reaction, as far as this thin cell and short search let it go", "the search could add or remove atoms at the chemical potentials given, as if from a reservoir, and the interface energy includes what that gained; had the two crystals been their only source, with pure elements left over or the alloy's proportions shifted, the same cells would give 0.55 J/m², or less if those elements reacted in turn", "along (001) this ordered alloy is a stack of pure planes, and the search tried only three of each face's four endings, so which parent compound's layer meets the contact, and a surplus of up to a plane, may come from that limit or from only a slight preference"]}, "run_times": ["structure search with the learned potential PET-MAD, 6 runs (91 to 204 atoms): 503 to 1,276 s each on 16 vCPUs (AMD EPYC).", "r²SCAN relaxation in our DFT code, 3 runs (148 to 204 atoms): 207 to 703 s each on 16 vCPUs (AMD EPYC, Intel Xeon).", "r²SCAN single point in our DFT code (188 atoms): 1,194 s on 16 vCPUs (AMD EPYC).", "r²SCAN single point in our DFT code (204 atoms): 113 s on 60 vCPUs (AMD EPYC).", "r²SCAN single point in our DFT code (148 atoms): 230 s on 16 vCPUs (AMD EPYC)."]}